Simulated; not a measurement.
{"formula": "BaPtSi2", "space_group": "Pmmn", "property": "relaxed structure and formation energy", "method": {"name": "r²SCAN", "program": "dft", "known_error": "On alloys and other crystals with few anions or none in our tests, it missed measured formation enthalpies by 0.05 eV per atom and volumes by 1.5% on average. Its competing phases and elements may have used one too. Put on one zero, their energies agreed within 0.13 meV per atom in nine of ten, but about one magnetic run in fifty ended in another state."}, "notes": ["A learned potential took the relaxation's first steps, and DFT finished it. No distortion of lower symmetry was looked for, except any that an order of spins or orbitals brings, so the crystal may be unstable against one.", "The values with spin–orbit coupling rest on a further run, with no atom moved. All the others leave it out.", "The hull is built from a list of measured and predicted phases of these elements, in the same method. Most of those were relaxed by a learned potential and then loosely by DFT, which in a few left the potential's cell as it was.", "In our tests the cohesive energies of 22 transition metals missed by 0.4 eV per atom on average, and a compound carries its elements' errors in proportion.", "The states at the Fermi level are averaged over about 0.1 eV.", "The formation energy is relative to bcc Ba, fcc Pt and diamond Si.", "Our list of phases has no other structure of this formula, so none was compared."], "structure": {"origin_choice": 2, "cell": {"a": 4.124, "b": 6.756, "c": 6.476}, "sites": [["Ba", "2a", 0.25, 0.25, 0.1151], ["Pt", "2b", 0.25, 0.75, 0.4166], ["Si", "4e", 0.25, 0.0499, 0.6333]], "relaxed_in": "r²SCAN", "before_relaxation": {"source": "a calculated one from the Alexandria database", "space_group": "Pmmn", "origin_choice": 2, "cell": {"a": 4.154, "b": 6.756, "c": 6.509}, "sites": [["Ba", "2a", 0.25, 0.25, 0.1158], ["Pt", "2b", 0.25, 0.75, 0.4136], ["Si", "4e", 0.25, 0.0484, 0.6369]]}}, "values": {"formation_energy_eV_per_atom": -0.797, "energy_above_hull_meV_per_atom": 22, "cohesive_energy_eV_per_atom": 5.06, "band_gap_eV": 0.0, "states_at_fermi_level_per_eV_per_atom": 0.36, "unenhanced_sommerfeld_coefficient_mJ_per_K2_per_mol_of_atoms": 0.86, "density_g_per_cm3": 7.15, "volume_Å3_per_atom": 22.56, "magnetic_order": "none", "formation_energy_with_spin_orbit_eV_per_atom": -0.792, "band_gap_with_spin_orbit_eV": 0.0, "states_at_fermi_level_with_spin_orbit_per_eV_per_atom": 0.35, "dimensions_of_bonding": 3, "is_polar": false, "nearest_neighbours_Å": {"Pt–Si": 2.47, "Ba–Si": 3.32}, "neighbours": {"Ba": "8 Si (4 at 3.32, 2 at 3.40 and 2 at 3.62 Å), 6 Pt (2 at 3.67, 2 at 3.90 and 2 at 4.01 Å) and 6 Ba (2 at 4.12 and 4 at 4.23 Å)", "Pt": "6 Si (2 at 2.47 and 4 at 2.49 Å) and 6 Ba (2 at 3.67, 2 at 3.90 and 2 at 4.01 Å)", "Si": "3 Pt (1 at 2.47 and 2 at 2.49 Å), 3 Si (1 at 2.70 and 2 at 2.77 Å) and 4 Ba (2 at 3.32, 1 at 3.40 and 1 at 3.62 Å)"}, "lowest_mixture_of_other_formulas": [{"formula": "BaPt2Si2", "space_group": "C2/c", "share_of_atoms": 0.625, "formation_energy_eV_per_atom": -1.036, "structure_is_by_analogy": true}, {"formula": "BaSi2", "space_group": "Pnma", "share_of_atoms": 0.375, "formation_energy_eV_per_atom": -0.456, "structure_is_from": "the Materials Project"}], "energy_above_that_mixture_meV_per_atom": 22}, "notes_on_the_results": {"notes": ["The relaxed crystal is itself among the listed phases, one from Alexandria.", "No lower state came from starting with parallel or opposed spins."]}, "run_times": {"relaxation_and_ground_state": ["The learned potential PET-MAD, first guess at the structure, which DFT may not use (8 atoms): 10 s on 4 vCPUs (Intel Xeon).", "r²SCAN single point, 8 runs (8 atoms): from 9 s (54 k-points, spin-polarised) to 24 s (200 k-points, spin-polarised, light settings) on 4 vCPUs (AMD EPYC), summing to 2.0 min.", "r²SCAN single point, 4 runs (16 atoms, spin-polarised, light settings): from 8 s (96 k-points) to 11 s (90 k-points) on 16 vCPUs (AMD EPYC), summing to 40 s.", "r²SCAN relaxation, 2 runs (8 atoms, 5 steps): 8 s (224 k-points) and 15 s (504 k-points) on 16 vCPUs (AMD EPYC).", "r²SCAN single point with band energies (8 atoms, 240 k-points, bands at 222 k-points): 7 s on 16 vCPUs (AMD EPYC).", "r²SCAN single point with density of states (8 atoms, 108 k-points, 864-point k-mesh for the density of states): 21 s on 4 vCPUs (AMD EPYC).", "r²SCAN+SOC single point with density of states (8 atoms, 108 k-points, 864-point k-mesh for the density of states): 16 s on 16 vCPUs (AMD EPYC).", "Together these used 33 vCPU-minutes."]}}